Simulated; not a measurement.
{"formula": "Hf3Co2IrGa3", "space_group": "P-62m", "property": "a calculation that gave no result", "of": {"calculation": "magnetocrystalline anisotropy", "settings": {"functional": "r2SCAN", "self-consistent": false}}, "method": {"name": "magnetocrystalline anisotropy, for the crystal as relaxed in r²SCAN", "program": "dft"}, "notes": ["The remaining notes are on the crystal's structure and ground state.", "r²SCAN puts the magnetic metals Cr, Fe and Co too low in energy beside many of their compounds, so one that has been made can seem unstable, most of all where that element is among its competing phases.", "r²SCAN can give a metal moments that are too large, or that the real one lacks, and can choose the wrong order."], "structure": {"cell": {"a": 7.07, "c": 3.265}, "sites": [["Hf", "3f", 0.3966, 0, 0], ["Co", "2d", "1/3", "2/3", 0.5], ["Ir", "1a", 0, 0, 0], ["Ga", "3g", 0.7187, 0, 0.5]], "relaxed_in": "r²SCAN", "starting_structure": "a calculated one from the Open Quantum Materials Database"}, "ground_state": {"method": "r²SCAN", "program": "dft", "energy_above_hull_meV_per_atom": 36, "magnetic_order": "ferrimagnetic"}, "notes_on_the_results": {"notes": ["The anisotropy is not settled, since spin–orbit coupling cants the spins or mixes the levels too strongly for second variation to hold. Second variation gives K = −0.69 MJ/m³, which isn't given as a value. Spin–orbit coupling is added to the collinear state by second variation. In r²SCAN the spin moments within atomic spheres are Co ±0.96, Ir 0.20 μB. The finest k-mesh has 8,748 points, with 87 empty bands and a smearing of 0.1 eV."]}, "run_times": {"this_calculation": ["r²SCAN single point with force-theorem magnetic anisotropy, 3 runs (9 atoms, 324 k-points, spin-polarised): from 64 s to 4.7 min (8,748-point k-mesh for the non-self-consistent bands) on 16 vCPUs (AMD EPYC), summing to 8.1 min.", "pymatgen, Ewald sums of magnetic dipoles: 1 s on 4 vCPUs (AMD EPYC).", "Together these used 2.2 vCPU-hours."]}}